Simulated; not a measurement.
{"formula": "LaCu3Zn2", "space_group": "Cmcm", "property": "optical response and colour of a metal", "method": {"name": "r²SCAN", "program": "dft", "known_error": "In our tests on 21 metals, its reflectance near 633 nm missed the measured one by 4 percentage points in the median, but by 19 to 28 in copper, TiN and AuAl₂, and in an earlier test by 38 in VN."}, "notes": ["The spectrum is that of independent particles, without local fields or spin–orbit coupling. The free electrons' damping isn't calculated, but taken as 0.1 eV. The transitions between bands are smeared by 0.1 eV, and their lifetimes, which would smooth peaks and dips, are left out.", "A reflectance is a flat surface's at normal incidence, and the colour is that of its mirror reflection in daylight. They and ε are means over polarisations. The film is free-standing and has that mean ε, and the sunlight is AM1.5G. The sphere is far smaller than the wavelength, and a value for a range is a mean over photon energy.", "r²SCAN puts the filled d bands of Cu too high, so any transitions from them begin too low, in a true metal by some tenths of an eV. r²SCAN misplaces the f levels of La, so the transitions from or to them are unreliable.", "The lowest plasmon is taken as the first energy at which ε₁ rises through zero with an ε₂ under 2, or under 5 if that zero is sharp. The strongest peak of energy loss can lie far higher. Over 8 eV ε₁ often grazes zero, so the plasmon can be many eV wide, and another zero could have counted. Its energy hasn't been tested against measurement."], "caution": "The crystal's structure or ground state is in some doubt; see the notes after the results.", "structure": {"cell": {"a": 9.732, "b": 8.201, "c": 5.062}, "sites": [["La", "4c", 0, 0.1908, 0.25], ["Cu", "4c", 0, 0.5688, 0.25], ["Cu", "8g", 0.1836, 0.7702, 0.25], ["Zn", "8e", 0.283, 0, 0]], "relaxed_in": "r²SCAN", "starting_structure": "a calculated one from the Alexandria database"}, "values": {"unscreened_plasma_energy_of_free_electrons_eV": 3.69, "least_unscreened_plasma_energy_over_polarisations_eV": 3.23, "polarisation_of_plasmon_and_onset": "along c", "lowest_plasmon_eV": 11.93, "interband_onset_eV": null, "reflectance_percent": {"450 nm": 52, "550 nm": 61, "633 nm": 61, "650 nm": 62}, "permittivity_at_633_nm": {"ε1": -6.9, "ε2": 16}, "interband_ε2": {"0.5 eV": 118, "0.75 eV": 73, "1 eV": 48, "1.25 eV": 28, "1.5 eV": 22, "2 eV": 16, "3 eV": 11, "5 eV": 6.5}, "plasmonic_quality_−ε1/ε2_at_633_nm": 0.42, "colour_CIELAB": {"L*": 82, "a*": -3, "b*": 6, "C*": 7}, "sunlight_absorbed_by_an_opaque_piece_percent": 33, "daylight_through_a_10_nm_film_percent": 27, "width_of_hyperbolic_range_eV": 0.0, "absorption_of_a_small_sphere_in_water_um2_per_um3": {"400 to 700 nm": 21, "700 to 1350 nm": 4.5}, "mean_interband_ε2_from_800_to_2500_nm": 53}, "ground_state": {"method": "r²SCAN", "program": "dft", "energy_above_hull_meV_per_atom": 14, "magnetic_order": "none"}, "notes_on_the_results": {"notes": ["The free electrons' plasma energy is 3.69 eV (3.2 along a, 3.8 along b and 4.0 along c). The plasmon is given for light polarised along c, where the crystal conducts best. With the transitions between bands, the lowest plasmon lies at 11.93 eV, where that polarisation's ε₁ rises through zero and ε₂, with the free electrons' part, is 0.90.", "For light polarised along c, the ε₂ of the transitions between bands is already over 1 at 0.3 eV, the lowest energy that is looked at, so no onset is given. A clear window, in which it stays under 1 just above the plasmon, is looked for only where the plasmon lies under 5 eV.", "At 633 nm, depending on the polarisation, it reflects 57% along a, 65% along b and 59% along c, a contrast of 8 points.", "The absorption of a small sphere of it in water has no strong, clear peak between 0.5 and 5 eV, but rises to 82 μm² per μm³ by 5 eV. The sphere's plasmon needs ε₁ near −3.5 and a small ε₂.", "From 0.44 eV to 0.62 eV, ε₁ is negative for one polarisation and positive for another, and that is the widest of several such stretches. But to count as hyperbolic it has to be larger in size than ε₂ in both, and no such range is 0.05 eV wide. Within that stretch it comes nearest at 0.52 eV, where ε is 12 + 105i along a, −67 + 158i along b and −49 + 113i along c.", "The remaining notes are on the crystal's structure and ground state.", "Another structure of this formula, one built by analogy with a form of LaCu₃Al₂, in space group Cmmm, lies 14 meV per atom below the crystal."]}, "run_times": {"this_property": ["r²SCAN single point with independent-particle optics (12 atoms, 288 k-points, 144-point k-mesh for the optics, 179 bands, k·p interpolation between the k-points): 3.4 min on 4 vCPUs (Intel Xeon)."]}}